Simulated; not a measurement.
{"formula": "Sc3NiPd2Sn3", "space_group": "P-62m", "property": "Mössbauer parameters", "of": {"nucleus": "119Sn"}, "method": {"name": "r²SCAN", "program": "dft", "known_error": "In our tests its isomer shifts missed 27 measured ones by 0.12 mm/s on average, and its splittings were typically a quarter off, and too large for tin(II)."}, "notes": ["The parameters are for atoms at rest. Velocities are for the γ ray of 23.87 keV. The splitting has the sign of eQVzz, for the excited level's tabulated quadrupole moment Q of −132 mb (Stone, IAEA, INDC(NDS)-0833, 2021).", "The isomer shift is against CaSnO₃ or SnO₂, from the density at the nucleus by a straight line that is fitted to the measured shifts of 27 sites. How well it ranks similar crystals hasn't been tested.", "Spin–orbit coupling is left out, which can move the gradients at and beside Sn. In our tests it moved some heavy elements' by next to nothing, and Bi's in Bi₂Se₃ by over half."], "values": {"sites": {"Sn": {"isomer_shift_mm_per_s": 1.67, "quadrupole_splitting_mm_per_s": 0.81, "Vzz_1e21_V_per_m2": -8.82, "asymmetry": 0.8, "Vzz_axis": "at right angles to c"}}}, "structure": {"cell": {"a": 7.412, "c": 3.536}, "sites": [["Sc", "3f", 0.3911, 0, 0], ["Ni", "1a", 0, 0, 0], ["Pd", "2d", "1/3", "2/3", 0.5], ["Sn", "3g", 0.7374, 0, 0.5]], "relaxed_in": "r²SCAN", "starting_structure": "a calculated one from the Open Quantum Materials Database"}, "ground_state": {"method": "r²SCAN", "program": "dft", "energy_above_hull_meV_per_atom": 0, "magnetic_order": "none"}, "notes_on_the_results": {"notes": ["By Löwdin's projections, Sn's valence shell holds 1.42 s and 3.15 p electrons, of which the p orbital along the axis of Vzz holds 1.15 electrons, and the two across it 1.00 each on average. These counts move charge from anions to cations, so they compare only between sites with like neighbours, and to about 0.03 electron. In our tests an imbalance of under 0.2 electron followed the gradient poorly. In a few test crystals an s electron was worth about +3.6 mm/s of shift, and a p electron −0.4."]}, "run_times": {"this_property": ["r²SCAN single point with electric field gradients (9 atoms, 2,783 k-points): 26 s on 16 vCPUs (AMD EPYC).", "r²SCAN single point with electric field gradients (9 atoms, 1,458 k-points): 57 s on 4 vCPUs (AMD EPYC).", "r²SCAN single point (9 atoms, 686 k-points): 48 s on 4 vCPUs (AMD EPYC).", "Together these used 14 vCPU-minutes."]}}